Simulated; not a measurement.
{"formula": "Ca2Rh4GaAs3", "space_group": "P-4m2", "property": "plasma frequency and Fermi velocity", "method": {"name": "r²SCAN", "program": "The DFT code and BoltzTraP2 26.3.1", "known_error": "In our tests on 28 metals, its plasma frequencies missed the measured ones by 13% in the median and were mostly too high, most of all in the magnets Fe and FeSn, at 1.7 and 2.6 times the measured."}, "notes": ["BoltzTraP2 interpolated the bands from 288 irreducible k-points. The sums over the Fermi surface are at 300 K, without spin–orbit coupling. The plasma frequency is Drude's, unscreened. All electrons are taken to have one mean free path λ, which isn't calculated. Correlations that make electrons heavier are left out."], "values": {"plasma_frequency_eV": 3.56, "rms_fermi_velocity_1e5_m_per_s": 4.29, "resistivity_times_mean_free_path_1e-16_ohm_m2": 18.4, "lowest_plasma_frequency_eV": 2.73, "highest_plasma_frequency_eV": 3.9, "resistivity_times_mean_free_path_along_best_axis_1e-16_ohm_m2": 15.1, "resistivity_times_mean_free_path_along_worst_axis_1e-16_ohm_m2": 32.5}, "structure": {"cell": {"a": 4.143, "c": 10.286}, "sites": [["Ca", "2g", 0, 0.5, 0.2529], ["Rh", "1a", 0, 0, 0], ["Rh", "1b", 0.5, 0.5, 0], ["Rh", "2g", 0, 0.5, 0.6324], ["Ga", "1c", 0.5, 0.5, 0.5], ["As", "1d", 0, 0, 0.5], ["As", "2g", 0, 0.5, 0.8651]], "relaxed_in": "r²SCAN", "starting_structure": "a calculated one from the Alexandria database"}, "ground_state": {"method": "r²SCAN", "program": "dft", "energy_above_hull_meV_per_atom": 50, "magnetic_order": "none"}, "notes_on_the_results": {"notes": ["The plasma frequency is 3.90 eV in the ab plane and 2.73 along c, with a root mean square of 3.56. On their own k-mesh, these sums have 0.46 states per eV and atom at the Fermi level.", "The resistivity times λ is 15.1 × 10⁻¹⁶ Ω m² in the ab plane and 32.5 along c, with a harmonic mean of 18.4."]}, "run_times": {"this_property": ["r²SCAN single point with band energies (10 atoms, 256 k-points, bands at 50 k-points): 26 s on 4 vCPUs (AMD EPYC).", "r²SCAN single point with band energies, 4 runs (10 atoms, 256 k-points): from 13 s (bands at 126 k-points) to 45 s (bands at 320 k-points) on 16 vCPUs (AMD EPYC), summing to 1.7 min.", "BoltzTraP2, band interpolation and Boltzmann transport, 3 runs (10 atoms, 9 bands): from 3 s (50 irreducible k-points) to 5 s (288 irreducible k-points) on 4 vCPUs, summing to 12 s.", "Together these used 30 vCPU-minutes."]}}